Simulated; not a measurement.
{"material": "Pm-3m HoRh(110) on R-3m PdCoO₂(01-12)", "family": "joints between two conductors", "design": {"substrate": "PdCoO2", "film": "HoRh", "fit": 1}, "method": "One abrupt interface between two stoichiometric slabs in vacuum, at 0 K, with the film strained to the substrate. Indices are on the axes of each space group's standard setting. Each crystal was relaxed beforehand in r²SCAN+rVV10 in VASP. The learned potential PET-MAD ranked its faces and endings, and with D3 chose the arrangement, and but for magnetic metals and some other magnets set the film's thinning and inner displacements and each slab's far face, which DFT holds as they are. r²SCAN+rVV10 in our DFT code (PAW, 480 eV, dipole correction) relaxed up to 6 Å on each side of the interface, and the same atoms of each slab alone, for up to three pairs of endings. The values are those of the pair with the highest work of separation less the cost of its two cuts, which is the potential's less what the bare slabs gain in DFT.", "check_against_measurements": {"summary": "The works were compared with published values for 30 pairs. The 6 pairs of solid elements, whose values rest on estimated surface energies, were 0.27 J/m² off (root mean square), but the 24 of a metal on a carbide, nitride or boride, mostly measured as liquid drops and then raised by 28% (the median by which the solid metals' calculated surface energies exceed their liquids' measured surface tensions), were 1.3 J/m² too high on average, and their differences hardly beat predicting none (1.15 against 1.26 J/m²). The work functions of 41 faces, nearly all of elements, were 0.31 eV off, and 0.11 eV too low on average. Works between other compounds, and the distance, are unchecked. About a fifth of the library was added after this comparison: most of its magnets, ordered alloys and semimetals, every crystal of over 24 atoms, and those with Pr, Nd or a noble gas.", "properties": {"work of separation": {"bar": "missed, with an error in a change of 1.18 J/m², against a bar of 0.45 and 1.44 for predicting no change", "least_change_taken_as_resolved": "1.45 J/m²"}, "contact potential": {"bar": "missed, with an error in a change of 0.41 eV, against a bar of 0.30 and 0.82 for predicting no change", "least_change_taken_as_resolved": "0.45 eV"}}}, "warnings": ["The 4f electrons of Ho are held in the core, as for a trivalent atom, by pslibrary's PAW files with an added f projector that was set by agreement with VASP.", "Nothing tests how far the two crystals would react in time, or whether this interface could be grown. Other faces, endings or oxygen contents can give very different values."], "caution": "Some of these results are doubtful; see the notes after them.", "substrate": {"formula": "PdCoO2", "space_group": "R-3m", "lattice_lengths_A": [2.817, 2.817, 17.74], "face": "(01-12)", "cells_in_the_ending": 1, "outer_planes_before_relaxing": "O, PdCo at 0.5 Å, O at 1.1 Å, O at 2.4 Å", "on_the_relaxed_bare_face": "each element's outermost atom lies at a depth of 0.0 Å for O, 0.5 Å for Co and 0.6 Å for Pd", "bare_work_function_eV": 5.07}, "film": {"formula": "HoRh", "space_group": "Pm-3m", "lattice_lengths_A": [3.374, 3.374, 3.374], "face": "(110)", "cells_in_the_ending": 1, "outer_planes_before_relaxing": "HoRh, HoRh at 2.4 Å", "on_the_relaxed_bare_face": "each element's outermost atom lies at a depth of 0.0 Å for Ho and 0.2 Å for Rh", "note": "The lattice lengths are the unstrained crystal's, and the bare levels the strained film's.", "bare_work_function_eV": 3.69}, "fit": "3 cells of HoRh(110) on 3 of PdCoO₂(01-12), with [1-11] along [01-1-1], in 51.8 Å² and 90 atoms; the film is strained by +4.9% and +2.2% in the plane and −3.6% along its normal", "values": {"work_of_separation_J_per_m2": 3.01, "shortest_distance_across_A": 2.17, "contact_potential_eV": -1.39}, "standard_errors": {}, "definitions": {"work_of_separation_J_per_m2": "The energy to part the interface into two relaxed slabs, with the film still strained.", "shortest_distance_across_A": "The shortest distance between an atom of the substrate and one of the film.", "contact_potential_eV": "The film's work function less the substrate's, on the bare faces that join."}, "search": ["the learned potential PET-MAD, with D3's dispersion, relaxed 32 placings, and has a work of separation of 3.01 J/m² for this one", "PdCoO₂ ends, before relaxing and in one cell of its face, in O, PdCo at 0.5 Å, O at 1.1 Å, O at 2.4 Å", "HoRh ends, before relaxing and in one cell of its face, in HoRh, HoRh at 2.4 Å", "the potential has no spin, and was given Y in place of Ho"], "other_endings": [], "bonding": "shortest distance across 2.17 Å (Rh–O, the film's atom first); contacts within 1.17 times their covalent radii and 0.7 Å of both atoms' shortest: Rh–O 1.9 per nm² at 2.17 Å, Ho–O 7.7 per nm² at 2.19–2.32 Å, Ho–Co 5.8 per nm² at 2.54–2.95 Å, Rh–Co 5.8 per nm² at 2.57–2.88 Å, Rh–Pd 5.8 per nm² at 2.70–3.25 Å, Ho–Pd 7.7 per nm² at 2.82–2.89 Å", "structure": {"cell_A": [[0.0, 6.133, 0.0], [-8.451, 0.0, 0.0], [0.0, 0.0, 35.84]], "symbols": "O Co Pd O O Co Pd O O Co Pd O O Co Pd O O Co Pd O O Co Pd O O Co Pd O O Co Pd O O Co Pd O O Co Pd O O Co Pd O O Co Pd O O Co Pd O O Co Pd O O Co Pd O Ho Rh Ho Rh Ho Rh Ho Rh Ho Rh Ho Rh Ho Rh Ho Rh Ho Rh Ho Rh Ho Rh Ho Rh Ho Rh Ho Rh Ho Rh", "substrate_atoms": 60, "positions_from_the_learned_potential_A": [[-4.23, 2.37, 7.09], [-5.63, 3.41, 7.63], [-4.22, 0.48, 7.66], [-4.22, 4.63, 8.08], [-5.63, 3.05, 9.44], [-4.23, 4.19, 9.94], [-5.63, 1.12, 9.97], [-5.63, 5.32, 10.48], [-4.22, 3.7, 11.77], [-5.63, 4.84, 12.3], [-4.23, 1.77, 12.3], [-4.23, 5.98, 12.83], [-5.64, 4.36, 14.13], [-4.22, 5.5, 14.65], [-5.64, 2.42, 14.62], [-5.64, 0.5, 15.17], [-4.18, 5.0, 16.5], [-5.64, 6.02, 17.01], [-4.23, 3.04, 16.99], [-4.28, 1.11, 17.55], [-1.41, 2.37, 7.09], [-2.82, 3.41, 7.63], [-1.41, 0.48, 7.66], [-1.41, 4.63, 8.08], [-2.82, 3.05, 9.44], [-1.41, 4.19, 9.94], [-2.82, 1.12, 9.97], [-2.82, 5.32, 10.48], [-1.41, 3.7, 11.77], [-2.82, 4.84, 12.3], [-1.41, 1.77, 12.3], [-1.41, 5.98, 12.84], [-2.81, 4.37, 14.13], [-1.4, 5.52, 14.67], [-2.81, 2.43, 14.65], [-2.82, 0.51, 15.17], [-1.41, 5.07, 16.53], [-2.82, 0.1, 17.05], [-1.41, 3.14, 17.0], [-1.41, 1.21, 17.68], [-7.04, 2.37, 7.09], [-8.45, 3.41, 7.63], [-7.04, 0.48, 7.66], [-7.04, 4.63, 8.08], [-8.45, 3.05, 9.44], [-7.04, 4.19, 9.94], [-8.45, 1.12, 9.97], [-8.45, 5.32, 10.48], [-7.04, 3.7, 11.77], [0.0, 4.84, 12.3], [-7.04, 1.77, 12.3], [-7.04, 5.98, 12.83], [-0.0, 4.37, 14.13], [-7.05, 5.5, 14.66], [-8.44, 2.43, 14.65], [-8.44, 0.52, 15.21], [-7.08, 4.99, 16.48], [-8.44, 6.12, 17.13], [-7.01, 3.06, 17.0], [-7.0, 1.08, 17.77], [-2.64, 4.35, 28.75], [-2.65, 1.27, 28.52], [-1.23, 0.25, 26.38], [-4.05, 5.36, 26.46], [-2.64, 4.34, 24.04], [-2.64, 1.28, 24.04], [-1.23, 0.12, 21.73], [-4.06, 5.42, 21.68], [-2.85, 4.23, 19.26], [-2.55, 0.89, 19.55], [-5.46, 0.26, 28.75], [-5.46, 3.32, 28.52], [-4.05, 2.3, 26.38], [-6.87, 1.27, 26.46], [-5.46, 0.25, 24.04], [-5.46, 3.32, 24.04], [-4.0, 2.34, 21.81], [-6.91, 1.34, 21.78], [-5.41, 0.78, 19.44], [-5.71, 4.08, 19.16], [-8.28, 2.3, 28.75], [-8.28, 5.36, 28.52], [-6.87, 4.34, 26.38], [-1.24, 3.32, 26.46], [-8.28, 2.3, 24.04], [-8.28, 5.36, 24.04], [-6.86, 4.35, 21.6], [-1.29, 3.22, 21.69], [-8.42, 2.09, 19.26], [-0.08, 4.96, 19.43]], "relaxed_positions_A": [[-4.23, 2.37, 7.09], [-5.63, 3.41, 7.63], [-4.22, 0.48, 7.66], [-4.22, 4.63, 8.08], [-5.63, 3.05, 9.44], [-4.23, 4.19, 9.94], [-5.63, 1.12, 9.97], [-5.63, 5.32, 10.48], [-4.22, 3.7, 11.77], [-5.63, 4.84, 12.3], [-4.23, 1.77, 12.3], [-4.23, 5.98, 12.83], [-5.64, 4.35, 14.12], [-4.22, 5.5, 14.65], [-5.65, 2.41, 14.62], [-5.64, 0.5, 15.17], [-4.18, 4.97, 16.47], [-5.64, 5.98, 17.0], [-4.22, 3.02, 16.96], [-4.29, 1.09, 17.54], [-1.41, 2.37, 7.09], [-2.82, 3.41, 7.63], [-1.41, 0.48, 7.66], [-1.41, 4.63, 8.08], [-2.82, 3.05, 9.44], [-1.41, 4.19, 9.94], [-2.82, 1.12, 9.97], [-2.82, 5.32, 10.48], [-1.41, 3.7, 11.77], [-2.82, 4.84, 12.3], [-1.41, 1.77, 12.3], [-1.41, 5.98, 12.83], [-2.81, 4.36, 14.13], [-1.4, 5.52, 14.67], [-2.82, 2.42, 14.64], [-2.82, 0.51, 15.18], [-1.41, 5.06, 16.52], [-2.82, 0.05, 17.07], [-1.41, 3.11, 17.0], [-1.42, 1.18, 17.71], [-7.04, 2.37, 7.09], [-8.45, 3.41, 7.63], [-7.04, 0.48, 7.66], [-7.04, 4.63, 8.08], [-8.45, 3.05, 9.44], [-7.04, 4.19, 9.94], [-8.45, 1.12, 9.97], [-8.45, 5.32, 10.48], [-7.04, 3.7, 11.77], [0.0, 4.84, 12.3], [-7.04, 1.77, 12.3], [-7.04, 5.98, 12.83], [-0.01, 4.36, 14.13], [-7.06, 5.5, 14.65], [-8.44, 2.42, 14.63], [-8.45, 0.52, 15.2], [-7.09, 4.96, 16.46], [-8.44, 6.09, 17.14], [-7.02, 3.05, 16.99], [-6.98, 1.09, 17.75], [-2.61, 4.31, 28.63], [-2.61, 1.24, 28.4], [-1.2, 0.22, 26.25], [-4.02, 5.33, 26.34], [-2.61, 4.31, 23.92], [-2.61, 1.24, 23.92], [-1.18, 0.07, 21.65], [-4.04, 5.38, 21.62], [-2.82, 4.18, 19.21], [-2.52, 0.81, 19.54], [-5.43, 0.22, 28.63], [-5.43, 3.28, 28.4], [-4.02, 2.26, 26.25], [-6.84, 1.24, 26.34], [-5.43, 0.22, 23.92], [-5.43, 3.28, 23.92], [-3.97, 2.3, 21.71], [-6.88, 1.3, 21.72], [-5.39, 0.68, 19.39], [-5.68, 4.04, 19.12], [-8.24, 2.27, 28.63], [-8.25, 5.32, 28.4], [-6.83, 4.31, 26.25], [-1.2, 3.28, 26.34], [-8.24, 2.26, 23.92], [-8.24, 5.33, 23.92], [-6.84, 4.31, 21.54], [-1.26, 3.16, 21.64], [-8.39, 2.03, 19.24], [-0.07, 4.86, 19.39]], "largest_force_eV_per_A": 0.025}, "notes_on_the_results": {"known_limit": "Where our DFT code holds a lanthanide's 4f shell in the core, it uses pslibrary's PAW files with an added f projector. That projector was set by agreement with VASP, so a repeat in VASP isn't wholly independent. "}, "run_times": ["structure search with the learned potential PET-MAD and D3 (90 atoms): 125 s on 16 vCPUs (Intel Xeon).", "r²SCAN+rVV10 relaxation of a slab in our DFT code, 3 runs (30 to 90 atoms): 58 to 185 s each on 16 vCPUs (Intel Xeon).", "r²SCAN+rVV10 single point of a slab in our DFT code, 3 runs (30 to 90 atoms): 32 to 205 s each on 16 vCPUs (AMD EPYC, Intel Xeon)."]}